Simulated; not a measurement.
{"formula": "ZnFe2O4", "space_group": "Fd-3m", "property": "surface energy and band edges", "of": {"face": "(1 1 0)", "termination": "half a plane of O, with half a plane of Fe at 0.12 Å, half a plane of O at 0.23 Å and ZnFeO2 at 1.61 Å beneath it as cut"}, "method": {"name": "r²SCAN+U (U = 2.5 eV on Fe) on a slab, with HSE06 for the band edges that are marked so", "program": "dft", "known_error": "Magnets with a gap are untested, and on ten faces of other crystals ionisation energies were on average 0.8 eV too low in r²SCAN and 0.4 eV off in HSE06, and up to 1.7 and 1.1 too low. No slab in those tests had a U."}, "notes": ["The slab was started in the crystal's magnetic order, and no other was tried at the face.", "The band edges are the crystal's own, and leave out the face's states in the gap.", "The moments are sizes, for each element's outermost atoms, however deep those lie. Each is within a sphere whose radius is about 0.4 of its atom's shortest bond, so a change in that bond at the face changes the value by that alone.", "The cut isn't flat, but goes round some atoms.", "The cut breaks 15.8 Fe–O (2.03 Å) and 4.0 Zn–O (1.97 Å) bonds per nm², for the two new faces together.", "With a U, the d or f electrons at a face may have several states, and no other was sought.", "The slab is bare and stoichiometric. A learned potential (PET-OMat) chose its cut and starting positions, from which r²SCAN+U relaxed it, with its middle held. A reconstruction may have been missed.", "The remaining notes are on the crystal's structure and ground state.", "In our tests on oxides, the gap in r²SCAN with a U missed measured ones by 0.5 eV on average, and was about as often too wide as too narrow.", "r²SCAN+U can choose the wrong magnetic order, or give one to a crystal that really has none."], "values": {"surface_energy_J_per_m2": 1.55, "ionisation_energy_eV": 6.53, "electron_affinity_eV": 4.64, "ionisation_energy_hse06_eV": 7.26, "electron_affinity_hse06_eV": 4.42, "gap_at_face_eV": 1.44, "filled_surface_states_above_valence_top_eV": 0.45, "tensile_surface_stress_averaged_over_directions_N_per_m": -0.6, "outer_atoms_move_out_from_slab_middle_A": {"O": -0.05}, "moment_within_spheres_of_topmost_atoms_μB": {"Fe": 3.56}, "their_moment_within_spheres_in_the_crystal_μB": {"Fe": 4.01}}, "structure": {"origin_choice": 2, "cell": {"a": 8.449}, "sites": [["Zn", "8a", 0.125, 0.125, 0.125], ["Fe", "16d", 0.5, 0.5, 0.5], ["O", "32e", 0.26, 0.26, 0.26]], "relaxed_in": "r²SCAN+U (U = 2.5 eV on Fe)", "starting_structure": "a measured one from the Crystallography Open Database", "slab": {"atoms": 84, "thickness_A": 17.9, "surface_cell": {"a": 5.97, "b": 8.46, "gamma": 90.0}}}, "ground_state": {"method": "r²SCAN+U", "program": "dft", "energy_above_hull_meV_per_atom": 0, "magnetic_order": "antiferromagnetic"}, "run_times": {"this_property": ["The learned potential PET-OMat, first guess at the structure, which DFT may not use (28 atoms): 14 s on 4 vCPUs (AMD EPYC).", "The learned potential PET-OMat, screening and relaxations of candidate slabs, 5 runs: from 61 s (at most 96 atoms, 1 face) to 3.8 min (at most 96 atoms, 5 faces) on 16 vCPUs, summing to 12 min.", "r²SCAN+U single point, 12 runs (spin-polarised): from 32 s (56 atoms, 6 k-points, cell with vacuum) to 12 min (84 atoms, 60 k-points, cell with vacuum) on 16 vCPUs (AMD EPYC), summing to 51 min.", "r²SCAN+U single point, 2 runs (28 atoms, spin-polarised): 28 s (48 k-points) and 37 s (40 k-points) on 4 vCPUs (AMD EPYC).", "r²SCAN+U single point, 2 runs (140 atoms, 60 k-points, spin-polarised, cell with vacuum): 14 to 15 min each on 32 vCPUs (AMD EPYC).", "r²SCAN+U single point (28 atoms, 800 k-points, spin-polarised): 5 s on one H100 GPU.", "r²SCAN+U single point (28 atoms, 60 k-points, spin-polarised): 30 s on 4 vCPUs (Intel Xeon 6975P-C).", "r²SCAN+U relaxation in a fixed cell, 7 runs (spin-polarised, cell with vacuum): from 51 s (56 atoms, 6 k-points, 6 steps) to 12 min (84 atoms, 49 k-points, 5 steps) on 16 vCPUs (AMD EPYC), summing to 31 min.", "r²SCAN+U relaxation in a fixed cell (140 atoms, 28 k-points, spin-polarised, cell with vacuum, 4 steps): 9.4 min on 32 vCPUs (AMD EPYC).", "HSE06 single point with band energies (28 atoms, 32 k-points, bands at 2 k-points, spin-polarised): 3.0 min on 16 vCPUs (Intel Xeon).", "r²SCAN+U single point with band energies (28 atoms, 32 k-points, bands at 1 k-point, spin-polarised): 22 s on 4 vCPUs (AMD EPYC).", "r²SCAN+U single point with band energies (84 atoms, 12 k-points, bands at 22 k-points, spin-polarised, cell with vacuum): 3.7 min on 16 vCPUs (AMD EPYC).", "HSE06 single point (84 atoms, 8 k-points, spin-polarised, cell with vacuum): 10 min on 32 vCPUs (AMD EPYC).", "HSE06 single point, 2 runs (56 atoms, spin-polarised, cell with vacuum): 4.0 min (6 k-points) and 12 min (16 k-points) on 16 vCPUs (AMD EPYC).", "Together these used 57 vCPU-hours and 5 s of an H100.", "These runs were for 5 cuts of its faces together."]}}